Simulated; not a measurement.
{"title": "On ZnF₂(110), one Zn atom takes 2 py", "sort": "ligand addition", "process": "A model of a step in thermal atomic layer etching. Materials and reagents are varied systematically, so this pair needn't be a known or workable etch.", "surface": "ZnF₂(110). The reacting atom is one of the top Zn atoms, chosen for its low coordination. It starts with 5 F as neighbours, of which no F is terminal.", "notation": "Each energy is that of its equation's right side less the left, so it's negative where energy is released. What isn't in square brackets is a gas. py is pyridine.", "series": [{"series": "On fluorides and fluorinated surfaces, a metal atom takes 2 py", "what_changes": "the surface", "here": "ZnF₂(110)"}, {"series": "On the (110) face of a rutile difluoride, a metal atom takes 2 py", "what_changes": "the compound", "here": "ZnF₂"}, {"series": "On ZnF₂(110), one Zn atom takes 2 of a neutral base", "what_changes": "the ligand", "here": "py"}, {"series": "On ZnF₂(110), one Zn atom takes one py after another", "what_changes": "their number", "here": 2}], "method": {"slab": "The slab was cut from the crystal, at r²SCAN+rVV10's lattice, as a stoichiometric and nonpolar one whose ending the learned potential PET-MAD chose. Both its sides were relaxed in r²SCAN+rVV10 before its lowest atoms were held. For this record DFT relaxed all but the 40 held atoms of the slab's 144 (Zn₄₈F₉₆), in a periodic cell of 13.24 by 14.13 Å at 62° (1.65 nm²) that is 30 Å high.", "dft": "Plane-wave PAW DFT in our DFT code, with a cutoff of 570 eV (around which the plane waves fade out), the Γ point alone, Gaussian smearing of 0.02 eV and a dipole correction. Each gas is one molecule in a box, at the same cutoff. Structures were converged on r²SCAN+rVV10's own forces, to 0.03 eV/Å unless a doubt says otherwise, by our optimiser, in which a learned potential only chooses the next point. Each energy is then a single point with a search for lower electronic states, magnetic ones included. The values in HSE06-D3(BJ), rev-vdW-DF2, RPBE and ωB97M-V are such single points on r²SCAN+rVV10's structures, and not those methods' own minima or saddles. RPBE has no dispersion term, so can put a state that dispersion binds, as it does a large adsorbed molecule, far too high.", "search": "Each changed surface was searched with the potential PET-MAD-S 1.6, learned from r²SCAN without spin, with D3(BJ) added, in 144 to 624 relaxations from random starts, short hot dynamics, ligands placed anew and hops of anions. Only forms in which every ligand is whole and bonded to the reacting atom, and no other metal atom has moved by over 1.6 Å, were counted. Those counts include a deeper search, from new starts and with more moves of anions, for the surface with 2 py on its Zn atom and the surface without its Zn atom and 2 F. The vacancy was also searched without the limit on moves. Molecules' shapes and spins were searched with the learned potential OrbMol-v2. DFT relaxed the lowest one or few of each, and its own lowest is given. A lower form may exist.", "crystal": "The bulk crystal is ZnF₂ in the space group P4_2/mnm, relaxed in r²SCAN+rVV10, with a 5×5×7 mesh of k-points."}, "known_errors": ["This sort of step hasn't been checked against measurements on surfaces.", "A search with twice the effort and another seed led DFT to a form of one of the changed surfaces over 0.1 eV lower in 11 of 46 repeated cases (by up to 1.33 eV). Those repeats were made without any deeper search. On halides, slabs with 1.5 to 2.1 times the atoms changed 12 cases' energies by 0.076 eV on average (2.1% of their mean size), and by at most 0.22. VASP, on the same structures and where it found the same total moments, changed 26 cases' energies by 0.035 eV on average (1.3% of their mean size), and by at most 0.18. A finer k-mesh changed 24 cases' energies by 0.007 eV on average (0.2% of their mean size), and by at most 0.08.", "With two or more ligands on the atom, one search alone can miss a far lower form. ", "Molecules and crystals passed our check of the changes between like cases, against measured or tabulated enthalpies, which include the vibrations that these energies lack. r²SCAN+rVV10's mean errors, with their shares of the enthalpies' mean size, were 0.17 eV (5%) for 19 sublimations of halides, 0.10 eV (9%) for 13 gaseous dimers and adducts, 0.31 eV (33%) for 9 gas reactions that each exchange two to four F for Cl (half of it from InF₃ alone) and 0.33 eV (35%) for 4 reactions that form gaseous acetylacetonates. In the first two groups its values mostly lie above the enthalpies. On r²SCAN+rVV10's structures the four shares were 4, 8, 50 and 52% in HSE06-D3(BJ); 11, 10, 39 and 46% in rev-vdW-DF2; 43, 42, 41 and 53% in RPBE; 4, 5, 35 and 24% in ωB97M-V.", "Energies are electronic ones, extrapolated to no smearing, with no zero-point, thermal or entropy terms and no spin–orbit coupling. They hold for this slab and coverage, and the slab's size wasn't varied for this case.", "These are differences between minima. No barrier was calculated, nor any decomposition of the ligands, and each gas is the one written molecule, though some would condense or form larger ones."], "values": [{"quantity": "energy to take up the last ligand", "definition": "[the surface with 1 py on its Zn atom] + pyridine → [the surface with 2 py on its Zn atom]", "eV": {"r²SCAN+rVV10": -0.59, "HSE06-D3(BJ)": -0.56, "rev-vdW-DF2": -0.59, "RPBE": 0.21, "ωB97M-V": -0.68}, "agreement": "The 4 methods with dispersion agree on the sign, and span 0.12 eV, or 20% of r²SCAN+rVV10's value. RPBE, without dispersion, has the opposite sign to r²SCAN+rVV10."}, {"quantity": "energy for the atom to leave with its ligands", "definition": "[the surface with 2 py on its Zn atom] → [the surface without its Zn atom and 2 F] + ZnF₂(py)₂", "eV": {"r²SCAN+rVV10": 4.18, "HSE06-D3(BJ)": 3.73, "rev-vdW-DF2": 3.36, "RPBE": 1.08, "ωB97M-V": 4.13}, "agreement": "The 4 methods with dispersion agree on the sign, and span 0.82 eV, or 20% of r²SCAN+rVV10's value. RPBE, without dispersion, has the same sign as r²SCAN+rVV10."}, {"quantity": "energy for the atom to leave as its plain halide", "definition": "[the starting surface] → [the surface without its Zn atom and 2 F] + ZnF₂", "eV": {"r²SCAN+rVV10": 4.03, "HSE06-D3(BJ)": 3.59, "rev-vdW-DF2": 3.09, "RPBE": 1.83, "ωB97M-V": 3.85}, "agreement": "The 4 methods with dispersion agree on the sign, and span 0.94 eV, or 23% of r²SCAN+rVV10's value. RPBE, without dispersion, has the same sign as r²SCAN+rVV10."}, {"quantity": "energy of the whole removal from this site", "definition": "[the starting surface] + 2 pyridine → [the surface without its Zn atom and 2 F] + ZnF₂(py)₂", "eV": {"r²SCAN+rVV10": 1.84, "HSE06-D3(BJ)": 1.55, "rev-vdW-DF2": 1.22, "RPBE": 0.56, "ωB97M-V": 1.77}, "agreement": "The 4 methods with dispersion agree on the sign, and span 0.62 eV, or 34% of r²SCAN+rVV10's value. RPBE, without dispersion, has the same sign as r²SCAN+rVV10."}, {"quantity": "energy of the vacancy's healing", "definition": "[the surface without its Zn atom and 2 F] → [the surface without its Zn atom and 2 F, with its other metal atoms free to change sites]", "eV": {"HSE06-D3(BJ)": -0.65, "rev-vdW-DF2": -0.64, "RPBE": -0.57, "ωB97M-V": -0.68}}, {"quantity": "energy of the whole removal from the bulk crystal", "definition": "[one Zn atom's share of the bulk crystal] + 2 pyridine → ZnF₂(py)₂", "eV": {"r²SCAN+rVV10": 0.66, "HSE06-D3(BJ)": 0.54, "rev-vdW-DF2": 0.3, "RPBE": 0.01, "ωB97M-V": 0.64}, "agreement": "The 4 methods with dispersion agree on the sign, and span 0.36 eV, or 55% of r²SCAN+rVV10's value."}], "notes": ["In the search for the surface with 2 py on its Zn atom, the learned potential met a form 0.85 eV below its own lowest, in which a ligand was no longer bonded to the reacting atom, and which DFT didn't calculate. That form was passed over, so the state may be metastable.", "The energies of leaving and removal are to the vacancy at the atom's own site. Adding the energy of healing gives them once its neighbours have moved."], "states": {"about": "All of these are r²SCAN+rVV10's, unless a key names another method. An atom's number is its place in the cell, and a bonded neighbour is any atom within about 1.3 times the sum of the covalent radii. A slab's gap and edges are those of the whole thin slab at its k-points, surface states and underside included, so they aren't the material's own. Where a molecule has no bound empty level, its LUMO is a state of its box. The dipole is the whole cell's, and is positive where its positive end is on top. Numbers differ from state to state. Positions are those of the reacting atom, its ligands and their bonded neighbours, or of the atoms around a vacancy, with the vacuum along +z.", "each": [{"state": "the starting surface", "formula": "Zn₄₈F₉₆", "bonded_neighbours_Å": {"Zn43": "F87 1.96, F100 2.00, F120 2.00, F97 2.00, F123 2.00"}, "bonds_that_tie_it_to_the_surface_Å": {"Zn43": [1.96, 2.0, 2.0, 2.0, 2.0]}, "bader_charges_e": {"Zn43": 1.52}, "gap_eV": {"r²SCAN+rVV10": 3.79, "HSE06-D3(BJ)": 5.55}, "band_edges_from_the_vacuum_eV": {"r²SCAN+rVV10": {"highest_filled": -8.34, "lowest_empty": -4.55}, "HSE06-D3(BJ)": {"highest_filled": -9.63, "lowest_empty": -4.08}}, "dipole_e_Å": -0.05, "positions_Å": "Zn43 9.98 6.24 13.81; F87 9.83 6.24 11.85; F97 11.22 4.68 13.87; F100 11.22 7.80 13.88; F120 8.77 4.68 14.12; F123 8.77 7.80 14.12"}, {"state": "the surface with 1 py on its Zn atom", "formula": "Zn₄₈C₅H₅NF₉₆", "other_starts_relaxed_by_dft_lie_higher_by_eV": [0.0, 0.0], "bonded_neighbours_Å": {"Zn43": "N145 2.04, F87 2.07, F100 2.07, F97 2.07, F120 2.08, F123 2.09"}, "bonds_that_tie_it_to_the_surface_Å": {"Zn43": [2.07, 2.07, 2.07, 2.08, 2.09]}, "ligands'_bonds_to_metal_atoms_Å": ["py: N145–Zn43 2.04"], "rise_from_its_starting_place_Å": 0.23, "bader_charges_e": {"Zn43": 1.48, "N145": -1.32, "sum over the ligands": 0.17}, "gap_eV": {"r²SCAN+rVV10": 3.82, "HSE06-D3(BJ)": 4.75}, "dipole_e_Å": 0.95}, {"state": "the surface with 2 py on its Zn atom", "formula": "Zn₄₈C₁₀H₁₀N₂F₉₆", "other_starts_relaxed_by_dft_lie_higher_by_eV": [0.0, 0.05, 0.46], "bonded_neighbours_Å": {"Zn43": "N145 2.14, N156 2.15, F123 2.14, F100 2.15, F120 2.16, F97 2.16"}, "bonds_that_tie_it_to_the_surface_Å": {"Zn43": [2.14, 2.15, 2.16, 2.16]}, "ligands'_bonds_to_metal_atoms_Å": ["py: N145–Zn43 2.14", "py: N156–Zn43 2.15"], "rise_from_its_starting_place_Å": 1.01, "bader_charges_e": {"Zn43": 1.45, "N145": -1.33, "N156": -1.33, "sum over the ligands": 0.26}, "gap_eV": {"r²SCAN+rVV10": 3.75, "HSE06-D3(BJ)": 4.87}, "band_edges_from_the_vacuum_eV": {"r²SCAN+rVV10": {"highest_filled": -6.7, "lowest_empty": -2.95}, "HSE06-D3(BJ)": {"highest_filled": -7.34, "lowest_empty": -2.47}}, "dipole_e_Å": 1.48, "positions_Å": "Zn43 9.99 6.25 14.82; F97 11.23 4.72 13.92; F100 11.23 7.76 13.92; F120 8.71 4.73 13.98; F123 8.71 7.75 13.98; N145 9.98 4.79 16.38; C146 8.82 4.27 16.81; C147 8.78 3.16 17.63; C148 9.97 2.58 18.04; C149 11.17 3.15 17.64; C150 11.14 4.26 16.82; H151 7.92 4.73 16.44; H152 7.82 2.74 17.91; H153 9.96 1.69 18.67; H154 12.13 2.73 17.92; H155 12.05 4.73 16.46; N156 9.98 7.73 16.38; C157 8.83 8.27 16.79; C158 8.78 9.41 17.58; C159 9.98 9.99 17.98; C160 11.17 9.41 17.59; C161 11.14 8.27 16.80; H162 7.92 7.80 16.44; H163 7.82 9.83 17.84; H164 9.97 10.90 18.57; H165 12.13 9.83 17.86; H166 12.05 7.79 16.46"}, {"state": "pyridine", "formula": "C₅H₅N", "bader_charges_e": {"N1": -1.24}}, {"state": "the surface without its Zn atom and 2 F", "formula": "Zn₄₇F₉₄", "other_starts_relaxed_by_dft_lie_higher_by_eV": [0.1, 0.11], "bonded_neighbours_Å": {"F86": "Zn15 1.92, Zn17 1.93", "F96": "Zn42 1.90, Zn22 1.92", "F99": "Zn24 1.90, Zn43 1.91", "F119": "Zn42 1.91, Zn36 1.92", "Zn43": "F128 1.88, F99 1.91, F90 1.99, F124 2.08, F102 2.10", "Zn36": "F131 1.91, F119 1.92, F121 1.96, F118 2.06, F120 2.14", "Zn38": "F128 1.93, F132 1.93, F131 1.95, F123 2.15, F122 2.17, F121 2.22", "Zn22": "F127 1.92, F96 1.92, F97 1.97, F94 2.00, F95 2.18"}, "gap_eV": {"r²SCAN+rVV10": 3.79, "HSE06-D3(BJ)": 5.56}, "dipole_e_Å": 0.13, "positions_Å": "Zn22 13.20 4.50 13.74; Zn36 6.74 4.86 13.82; Zn38 6.72 7.88 14.09; Zn43 10.00 9.27 13.84; F86 9.79 6.23 11.87; F96 11.29 4.52 13.95; F99 11.41 7.98 13.91; F119 8.34 4.06 14.52"}, {"state": "ZnF₂(py)₂", "formula": "ZnC₁₀H₁₀N₂F₂", "bonded_neighbours_Å": {"Zn1": "F2 1.83, F3 1.83, N4 2.08, N15 2.08"}, "bader_charges_e": {"Zn1": 1.35, "F2": -0.78, "F3": -0.79, "N4": -1.32, "N15": -1.32}, "homo_lumo_gap_eV": {"r²SCAN+rVV10": 3.57, "HSE06-D3(BJ)": 5.09}, "positions_Å": "Zn1 12.07 10.97 8.31; F2 12.50 12.31 9.48; F3 12.28 10.22 6.65; N4 12.63 9.34 9.47; C5 12.76 8.13 8.91; C6 13.18 7.03 9.64; C7 13.47 7.20 10.98; C8 13.34 8.45 11.56; C9 12.92 9.51 10.76; H10 12.54 8.09 7.85; H11 13.28 6.07 9.15; H12 13.80 6.35 11.58; H13 13.57 8.62 12.60; H14 12.81 10.52 11.13; N15 10.01 11.24 8.26; C16 9.42 12.04 9.15; C17 8.05 12.29 9.12; C18 7.29 11.69 8.12; C19 7.91 10.87 7.19; C20 9.28 10.67 7.29; H21 10.08 12.49 9.88; H22 7.60 12.94 9.85; H23 6.22 11.87 8.07; H24 7.35 10.40 6.40; H25 9.84 10.07 6.59"}, {"state": "ZnF₂", "formula": "ZnF₂", "bonded_neighbours_Å": {"Zn1": "F3 1.71, F2 1.71"}, "bader_charges_e": {"Zn1": 1.36, "F3": -0.68}}, {"state": "the surface without its Zn atom and 2 F, with its other metal atoms free to change sites", "formula": "Zn₄₇F₉₄", "other_starts_relaxed_by_dft_lie_higher_by_eV": [0.11], "bonded_neighbours_Å": {"Zn38": "F122 1.93, F86 1.97, F96 2.01, F120 2.03, F131 2.03", "F86": "Zn38 1.97, Zn15 2.03, Zn17 2.03", "F96": "Zn42 1.98, Zn38 2.01, Zn22 2.12", "F120": "Zn24 2.03, Zn43 2.03, Zn38 2.03", "Zn43": "F122 1.93, F90 1.97, F101 2.01, F120 2.03, F123 2.03", "Zn42": "F82 1.96, F96 1.98, F115 2.00, F93 2.01, F131 2.02", "Zn24": "F128 1.94, F127 1.94, F120 2.03, F98 2.03, F99 2.14, F97 2.14", "Zn36": "F119 1.88, F130 1.91, F117 2.01, F118 2.07, F131 2.07"}, "gap_eV": {"r²SCAN+rVV10": 3.79, "HSE06-D3(BJ)": 5.55}, "dipole_e_Å": 0.3}]}, "run_times": ["r²SCAN+rVV10 relaxation in our DFT code, with the learned potential PET-MAD choosing the steps, 13 runs (141 to 166 atoms): 34 to 655 s each on 16 vCPUs (AMD EPYC, Intel Xeon).", "r²SCAN+rVV10 single point in our DFT code, with a search for lower electronic states, 13 runs (141 to 166 atoms): 64 to 972 s each on 16 vCPUs (AMD EPYC, Intel Xeon).", "search for low forms with the learned potential PET-MAD and D3(BJ), 6 runs (141 to 166 atoms): 1,340 to 4,785 s each on 16 vCPUs (AMD EPYC, Intel Xeon).", "search for low forms with the learned potential PET-MAD and D3(BJ), 2 runs (141 to 144 atoms): 1,988 to 2,667 s each on 32 vCPUs (AMD EPYC, Intel Xeon).", "rev-vdW-DF2 single point in our DFT code, with a search for lower electronic states, 5 runs (141 to 166 atoms): 45 to 107 s each on 16 vCPUs (AMD EPYC, Intel Xeon 6975P-C).", "RPBE single point in our DFT code, with a search for lower electronic states, 5 runs (141 to 166 atoms): 33 to 131 s each on 16 vCPUs (AMD EPYC, Intel Xeon).", "HSE06-D3(BJ) single point in our DFT code, with a search for lower electronic states, 2 runs (141 to 144 atoms): 16 to 18 s each on one H200.", "ωB97M-V single point in our DFT code, with a search for lower electronic states, 2 runs (141 to 144 atoms): 42 to 44 s each on one H200.", "HSE06-D3(BJ) single point in our DFT code, with a search for lower electronic states, 3 runs (141 to 166 atoms): 18 to 28 s each on one H100.", "ωB97M-V single point in our DFT code, with a search for lower electronic states, 3 runs (141 to 166 atoms): 42 to 56 s each on one H100.", "search for a molecule's low forms with the learned potential OrbMol-v2, 3 runs (3 to 25 atoms): 10 to 69 s each on 8 vCPUs (AMD EPYC, Intel Xeon).", "r²SCAN+rVV10 relaxation of a molecule in our DFT code, with the learned potential OrbMol-v2 choosing the steps, 3 runs (3 to 25 atoms): 16 to 208 s each on 16 vCPUs (AMD EPYC).", "r²SCAN+rVV10 single point of a molecule in our DFT code, with a search for lower electronic states, 2 runs (3 to 11 atoms): 30 to 74 s each on 8 vCPUs (AMD EPYC).", "rev-vdW-DF2 single point of a molecule in our DFT code, with a search for lower electronic states, 2 runs (3 to 11 atoms): 16 to 30 s each on 8 vCPUs (AMD EPYC).", "RPBE single point of a molecule in our DFT code, with a search for lower electronic states, 2 runs (3 to 11 atoms): 10 to 16 s each on 8 vCPUs (AMD EPYC).", "HSE06-D3(BJ) single point of a molecule in our DFT code, with a search for lower electronic states, 2 runs (3 to 11 atoms): 22 to 37 s each on 8 vCPUs (AMD EPYC).", "ωB97M-V single point of a molecule in our DFT code, with a search for lower electronic states, 2 runs (3 to 11 atoms): 60 to 92 s each on 8 vCPUs (AMD EPYC).", "r²SCAN+rVV10 single point of a molecule in our DFT code, with a search for lower electronic states (25 atoms): 93 s on 16 vCPUs (AMD EPYC).", "rev-vdW-DF2 single point of a molecule in our DFT code, with a search for lower electronic states (25 atoms): 43 s on 16 vCPUs (AMD EPYC).", "RPBE single point of a molecule in our DFT code, with a search for lower electronic states (25 atoms): 23 s on 16 vCPUs (AMD EPYC).", "HSE06-D3(BJ) single point of a molecule in our DFT code, with a search for lower electronic states (25 atoms): 11 s on one H200.", "ωB97M-V single point of a molecule in our DFT code, with a search for lower electronic states (25 atoms): 20 s on one H200.", "r²SCAN+rVV10 single point of the bulk crystal in our DFT code, with a search for lower electronic states (6 atoms): 3 s on 16 vCPUs (AMD EPYC).", "rev-vdW-DF2 single point of the bulk crystal in our DFT code, with a search for lower electronic states (6 atoms): 4 s on 16 vCPUs (AMD EPYC).", "RPBE single point of the bulk crystal in our DFT code, with a search for lower electronic states (6 atoms): 3 s on 16 vCPUs (AMD EPYC).", "HSE06-D3(BJ) single point of the bulk crystal in our DFT code, with a search for lower electronic states (6 atoms): 47 s on 16 vCPUs (AMD EPYC).", "ωB97M-V single point of the bulk crystal in our DFT code, with a search for lower electronic states (6 atoms): 15 s on one H200."]}